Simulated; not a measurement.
{"film": "amorphous In–Ga–Zn oxide (In:Ga:Zn = 1:4:1)", "defect": "one added H", "method": "Plane-wave PAW DFT in VASP 6.6.1, with the potentials In_d, Ga_d_GW, Zn, O and H, at 450 eV, in a periodic amorphous cell of about 72 metal atoms, made self-consistent at the one k-point (¼, ¼, ¼). Each run begins with a rough one in PBEsol, which in a charged cell gives a BRMIX warning, as it starts from neutral atoms. Every run is a single point at a structure that r²SCAN relaxed in our DFT code, in a cell that a learned potential had quenched. A defect's structure is a minimum from a search about one site. It needn't be the lowest there, nor its charge the stable one. The cell has one defect for about 100 O, and a uniform background cancels any charge. Its O are matched to the perfect film's by the least movement, which also names any vacant site, and a distance from the defect is from the nearest of that site and its H. r²SCAN and LAK are meta-GGAs, and HSE06 is a screened hybrid. A quadrupole coupling, as NMR sees it, is C_Q = eQV_zz/h, where V_zz is the largest principal value in size of the electric field gradient at the nucleus, with the atoms at rest and no spin. η is that tensor's asymmetry, from 0 to 1, and near 1 the sign of C_Q means little. Q is 2.85783 for ²H, −25.58 for ¹⁷O, 772 for ¹¹⁵In, 107 for ⁷¹Ga and 122 for ⁶⁷Zn, in mb (Pyykkö, Mol. Phys. 116, 1328, 2018), the last good to 8%. The cores are frozen, so their polarisation is left out. The atoms described are any H, any hydroxyl's O, the nearest metal to any H on metal and, where electrons are trapped, the nearby metal or pair of metals whose spheres gain most s electrons in r²SCAN. Beside an H, those must also match the metals that hold the electrons in our DFT code. If that leaves no O or no metal, the most changed one is added, which is that within 4 Å whose 1s level the defect moves most, up or down. In, Ga and Zn count as bonded to O within 2.65, 2.35 and 2.5 Å, and to H within 2.45, 2.2 and 2.25, and H to O within 1.3.", "film's_making": "The film is modelled by 8 cubic, periodic and stoichiometric cells of 174 atoms, with no surface and no hydrogen of their own. A learned potential cooled each from a melt, at 10 K/ps from 1,900 to 700 K, at no pressure. r²SCAN relaxed the cells to zero pressure, though a cube keeps a shear stress of about 1 GPa, and aged them: it put a vacancy (neutral, and +2) or a proton at each O, or a hydride beside each metal atom, relaxed, undid that and relaxed again, and kept any form that was over 0.04 eV lower with no O–O or metal–metal bond. A wider search can still find lower ones. A sputtered or ALD film isn't made so, and its structure may differ.", "known_errors": "Against PySCF's r²SCAN with all electrons in 11 small molecules, the gradients at In, Ga and Zn were on average 10 to 12% too small with the usual potentials, and 2 to 4% with semicore ones, which free the next s and p shells. With either they were about 4% too small at O, and 3% too large at H. In four cells of amorphous InGaZnO₄, semicore potentials raised In's by 10%, Ga's by 9% and Zn's by 4%. No value here is corrected for that. In five defects' cells with the usual potentials, a cutoff of 600 eV or four k-points moved an element's in r²SCAN by under 1% on average. No larger cell was tried, and no second code has repeated a film.", "lab_check": "Against seven measured couplings of Zn, Ga and O in crystalline oxides and hydroxides, r²SCAN's median miss was 20%, which misses our bar of 15%, LAK's 20% and HSE06's 18%. r²SCAN's were 20 to 26% too small at three Ga, 43% at the one Zn, and up to 17% too large at three O. With semicore potentials, which we tried afterwards, its median miss was 18%. We found none at In or H, or in a film.", "series": "Quadrupole couplings: added H atoms in amorphous In–Ga–Zn oxide (In:Ga:Zn = 1:4:1)", "cell": {"name": "cell 2, site 164", "atoms_with_no_defect": "In12 Ga48 Zn12 O102", "side_Å": 12.82, "film's_density_g/cm³": 5.53}, "charge": "−1", "hydrogen_is": "a hydroxyl", "atoms_within_4_Å_of_the_defect_or_described_below,_by_their_numbers_in_this_cell,_xyz_in_Å": "H 174: 0.00 0.00 0.00; O 155: 0.50 0.85 -0.08; O 84: -1.20 -1.23 -0.04; O 105: 0.70 -0.90 2.02; Ga 34: 1.45 0.95 1.63; Ga 15: -0.93 -1.21 -1.88; Ga 30: 1.47 0.97 -1.66; Ga 13: -2.43 0.18 0.61; O 138: 0.71 -0.51 -2.52; Ga 36: -0.35 -2.54 1.13; O 130: 1.27 -2.50 0.13; Zn 71: -1.87 2.07 -0.72; O 153: 2.97 0.05 0.93; Ga 31: 2.50 -1.70 1.37; O 164: -2.09 0.60 2.52; O 148: 1.83 2.77 1.14; Ga 33: -0.62 -0.59 3.43; O 145: -1.48 1.89 -2.63; O 170: 0.54 1.24 3.31; O 171: 1.10 2.68 -2.22; O 127: -2.50 -0.61 -2.62; O 137: -1.43 -2.18 2.69; O 73: -0.89 -2.93 -2.45; O 133: 3.28 1.60 -1.63", "about_this_form": ["A wider search in r²SCAN has since found a lower form at this site and charge.", "In r²SCAN this form's highest filled level lies over the conduction edge or within 0.3 eV of it, so in a larger cell the band may take its electrons.", "Its H is bonded as at charge +1, and metals nearby trap the two further electrons. Except in Ga-rich films with no In, such forms nearly always lie over their site's form at +1 in HSE06, even with the Fermi level at the conduction edge."], "nuclei": [{"nucleus": "²H of atom 174", "is": "a hydroxyl's H", "neighbours_(and_how_many_O_each_metal_has)": "nearest O at 0.989 and 1.72 Å; its O has Ga at 1.86 Å (4 O), Ga at 1.96 Å (5 O)", "C_Q_MHz": {"r²SCAN": 0.213, "LAK": 0.211, "HSE06": 0.214}, "η": {"r²SCAN": 0.1, "LAK": 0.11, "HSE06": 0.11}}, {"nucleus": "¹⁷O of atom 155", "is": "a hydroxyl's O", "neighbours_(and_how_many_O_each_metal_has)": "Ga at 1.86 Å (4 O), Ga at 1.96 Å (5 O); H at 0.989 Å", "from_the_defect_Å": 0.99, "in_the_perfect_film": "Ga at 1.87 Å (4 O), Ga at 1.91 Å (5 O), Zn at 2.04 Å (4 O)", "moved_from_there_Å": 0.54, "in_the_perfect_film_in_r²SCAN": {"C_Q_MHz": 5.78, "η": 0.27}, "C_Q_MHz": {"r²SCAN": 5.34, "LAK": 5.37, "HSE06": 5.5}, "η": {"r²SCAN": 0.78, "LAK": 0.85, "HSE06": 0.75}}, {"nucleus": "⁷¹Ga of atom 13", "is": "a metal with a share of the trapped electrons", "neighbours": "O at 1.89, 1.97 and 1.99 Å; nearest metal Zn at 2.37 Å", "from_the_defect_Å": 2.51, "in_the_perfect_film": "O at 1.82, 1.83, 1.84 and 1.94 Å; nearest metal Ga at 2.96 Å", "moved_from_there_Å": 0.99, "s_electrons_gained_in_r²SCAN": 0.16, "in_the_perfect_film_in_r²SCAN": {"C_Q_MHz": 24.0, "η": 0.42}, "C_Q_MHz": {"r²SCAN": -28.6, "LAK": -29.9, "HSE06": -30.5}, "η": {"r²SCAN": 0.18, "LAK": 0.17, "HSE06": 0.17}}, {"nucleus": "⁶⁷Zn of atom 71", "is": "a metal with a share of the trapped electrons", "neighbours": "O at 1.94, 1.97 and 2.19 Å; nearest metal Ga at 2.37 Å", "from_the_defect_Å": 2.88, "in_the_perfect_film": "O at 1.94, 1.97, 2.04 and 2.08 Å; nearest metal Ga at 3.20 Å", "moved_from_there_Å": 0.32, "s_electrons_gained_in_r²SCAN": 0.11, "in_the_perfect_film_in_r²SCAN": {"C_Q_MHz": 17.9, "η": 0.85}, "C_Q_MHz": {"r²SCAN": 20.1, "LAK": 20.7, "HSE06": 21.3}, "η": {"r²SCAN": 0.48, "LAK": 0.51, "HSE06": 0.56}}], "other_atoms_within_4_Å": {"columns": "the atom (and its neighbours), its distance from the defect in Å, C_Q in MHz in the perfect film in r²SCAN, the same here in r²SCAN, LAK and HSE06, and η here in r²SCAN", "rows": ["O 84 (Ga3) 1.72 5.91 4.28 4.03 4.39 0.64", "O 105 (Ga4) 2.32 3.14 3.71 3.56 3.80 0.40", "Ga 34 (5 O) 2.38 8.1 20.8 21.1 21.3 0.28", "Ga 15 (4 O) 2.42 -7.9 6.2 6.2 6.5 0.11", "Ga 30 (4 O) 2.42 19.7 -18.4 -18.3 -19.0 0.26", "O 138 (Ga3) 2.66 6.09 5.99 5.59 6.20 0.34", "Ga 36 (6 O) 2.80 14.1 -14.6 -14.8 -14.9 0.49", "O 130 (Ga3) 2.81 3.64 4.04 3.76 4.20 0.33", "O 153 (InGa2) 3.11 4.69 5.35 5.07 5.56 0.26", "Ga 31 (5 O) 3.32 17.1 16.2 16.3 16.6 0.26", "O 164 (Ga4, was Ga3) 3.33 4.55 3.92 3.72 4.11 0.46", "O 148 (Ga2Zn) 3.51 5.34 5.48 5.22 5.60 0.71", "Ga 33 (6 O, was 5 O) 3.53 -17.8 -14.8 -14.9 -15.2 0.03", "O 145 (Ga2Zn) 3.57 4.96 4.85 4.49 5.04 0.09", "O 170 (Ga4) 3.57 2.43 3.63 3.49 3.71 0.46", "O 171 (Ga3) 3.65 3.97 3.69 3.47 3.84 0.43", "O 127 (Ga3) 3.67 5.55 5.43 5.11 5.61 0.40", "O 137 (InGa2, was InGa3) 3.74 1.52 4.29 4.08 4.43 0.69", "O 73 (Ga2Zn) 3.92 4.80 4.74 4.37 4.92 0.42", "O 133 (In2Ga2) 4.00 -2.53 -2.83 -2.83 -2.78 0.41"]}, "run_times": ["r²SCAN ground state, with core levels and field gradients, in VASP, 2 runs (174 to 175 atoms): 726 to 825 s each on 16 vCPUs (AMD EPYC, Intel Xeon).", "LAK ground state, with core levels and field gradients, in VASP (175 atoms): 1,112 s on 16 vCPUs (AMD EPYC).", "HSE06 ground state, with core levels and field gradients, in VASP (175 atoms): 3,580 s on 16 vCPUs (Intel Xeon)."]}